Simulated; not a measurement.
{"formula": "NbS3", "space_group": "P2_1/m", "property": "lattice thermal conductivity", "of": {"temperature_K": 600}, "method": {"name": "the phonons' Boltzmann equation with three-phonon, four-phonon and isotope scattering but none by electrons, and wave-like tunnelling between branches, on forces from r²SCAN+rVV10", "program": "The DFT code, phono3py 4.13 and FourPhonon 1.3, with our own scripts for the force constants", "known_error": "In our test on six metals, against the lattice's part in published calculations that have the electrons' scattering, three came within 15% and three were about 2 to 4 times too high, and four carbides and nitrides that we checked for their high values were 4 to 9 times too high."}, "notes": ["The conductivity is a mean over directions, for the perfect lattice as it is at 0 K, whether or not that survives to this temperature.", "The force constants were fitted to the forces in 70 randomly displaced supercells, without the long-range forces of Born charges, which need a gap.", "Across weak bonds the value is the least sure: in three layered crystals, other random supercells moved it by 11 to 24%, and the ratio of the best direction to the worst by up to 37%.", "The strongest bonds set the cubic forces' share, which says little of a loosely held atom.", "The carriers' medians are weighted by the heat that each mode carries, and that of the free path needn't be the product of the other two. These medians follow whichever modes still carry the heat, so more scattering can raise them.", "The carriers' speed along a direction is only its part that way, and the figures that name no direction are of the mean.", "Branches are counted from the lowest at each wavevector.", "The phonons' mesh has 255 wavevectors, and a listed mode's share of the heat is that of all its equivalent wavevectors together. The modes nearest Γ also stand for the longer waves that the mesh misses, so their shares, and those of the lowest frequencies, depend on the mesh.", "Tunnelling between branches is in the conductivity, and is left out of the shares of the heat and of the medians. Tunnelling isn't calculated again for any figure in grains, with one isotope or without four-phonon scattering.", "The grains' walls are taken to scatter every phonon.", "The heat capacity and the diffusivity too are the vibrations' alone.", "The supercells' electrons are smeared by 0.2 eV, which weakens any anomaly that comes from the Fermi surface.", "Wavevectors q are in the reciprocal axes of the conventional cell."], "structure": {"cell": {"a": 9.587, "b": 3.356, "c": 14.761, "beta": 107.66}, "sites": [["Nb", "2e", 0.0242, 0.25, 0.3814], ["Nb", "2e", 0.3384, 0.25, 0.0405], ["Nb", "2e", 0.3947, 0.25, 0.7036], ["S", "2e", 0.1274, 0.25, 0.5645], ["S", "2e", 0.4039, 0.25, 0.2236], ["S", "2e", 0.461, 0.25, 0.9053], ["S", "2e", 0.5836, 0.25, 0.4143], ["S", "2e", 0.7715, 0.25, 0.2527], ["S", "2e", 0.7719, 0.25, 0.6015], ["S", "2e", 0.8273, 0.25, 0.0691], ["S", "2e", 0.8405, 0.25, 0.9321], ["S", "2e", 0.932, 0.25, 0.7342]], "relaxed_in": "r²SCAN+rVV10", "starting_structure": "a calculated one from the Materials Project"}, "values": {"conductivity_W_per_m_K": 3.8, "conductivity_by_axis_W_per_m_K": {"a": 0.94, "b": 8.4, "c": 1.6}, "principal_conductivities_W_per_m_K": [0.78, 2.2, 8.4], "isotopically_pure_conductivity_W_per_m_K": 3.8, "conductivity_in_100_nm_grains_W_per_m_K": 2.8, "lattice_thermal_diffusivity_mm2_per_s": 1.8, "isochoric_heat_capacity_MJ_per_m3_K": 2.12, "heat_carriers": {"median_free_path_nm": 23, "median_speed_km_per_s": 2.6, "median_lifetime_ps": 7.4, "percent_of_heat_capacity_that_carries_half_the_heat": 1.3}, "heat_carriers_along_the_best_direction": {"median_speed_km_per_s": 2.5, "median_lifetime_ps": 4.7, "percent_of_heat_capacity_that_carries_half_the_heat": 1.9}, "heat_carriers_along_the_worst_direction": {"median_speed_km_per_s": 1.7, "median_lifetime_ps": 26, "percent_of_heat_capacity_that_carries_half_the_heat": 0.09}, "frequency_below_which_heat_is_carried_cm-1": {"50%": 57, "90%": 181}, "percent_of_heat_by_frequency_cm-1": {"0 to 50": 45, "50 to 100": 25, "100 to 150": 16, "150 to 200": 5, "200 to 250": 2, "250 to 300": 4, "over 300": 2}, "percent_of_heat_by_branch": {"1": 19, "2": 20, "3": 18, "4": 6, "5": 6, "6": 3, "7 to 72": 27}, "modes_that_carry_the_most_heat": [{"branch": 3, "at": "q = (1/5, 1/17, −1/3)", "equivalent_wavevectors": 4, "frequency_cm-1": 43, "speed_km_per_s": 5.0, "lifetime_ps": 21, "percent_of_heat": 3.6}, {"branch": 3, "at": "q = (0, 1/17, 0)", "equivalent_wavevectors": 2, "frequency_cm-1": 38, "speed_km_per_s": 6.2, "lifetime_ps": 28, "percent_of_heat": 3.2}, {"branch": 2, "at": "q = (0, 0, 1/3)", "equivalent_wavevectors": 2, "frequency_cm-1": 23, "speed_km_per_s": 3.0, "lifetime_ps": 62, "percent_of_heat": 2.6}, {"branch": 3, "at": "q = (1/5, 1/17, 0)", "equivalent_wavevectors": 4, "frequency_cm-1": 45, "speed_km_per_s": 4.7, "lifetime_ps": 18, "percent_of_heat": 2.5}, {"branch": 2, "at": "q = (0, 1/17, 0)", "equivalent_wavevectors": 2, "frequency_cm-1": 18, "speed_km_per_s": 3.2, "lifetime_ps": 61, "percent_of_heat": 1.9}, {"branch": 2, "at": "q = (1/5, 0, 0)", "equivalent_wavevectors": 2, "frequency_cm-1": 19, "speed_km_per_s": 2.9, "lifetime_ps": 48, "percent_of_heat": 1.6}, {"branch": 1, "at": "q = (0, 1/17, 1/3)", "equivalent_wavevectors": 4, "frequency_cm-1": 24, "speed_km_per_s": 2.7, "lifetime_ps": 30, "percent_of_heat": 1.5}, {"branch": 1, "at": "q = (0, 1/17, 0)", "equivalent_wavevectors": 2, "frequency_cm-1": 14, "speed_km_per_s": 2.8, "lifetime_ps": 62, "percent_of_heat": 1.4}], "heat_capacity_weighted_anharmonic_linewidth_percent_of_frequency": 2.0, "cubic_forces_at_classical_thermal_displacements_percent_of_harmonic": 20, "four_phonon_percent_of_heat_carrying_phonons_scattering": 8, "tunnelling_percent_of_conductivity": 7}, "ground_state": {"method": "r²SCAN+rVV10", "program": "dft", "energy_above_hull_meV_per_atom": 0, "magnetic_order": "none"}, "notes_on_the_results": {"notes": ["The direction of the lowest principal value lies 20° from a.", "In r²SCAN+rVV10 the crystal has no gap, or one of under 0.1 eV. Heat that electrons carry, which is most of a good metal's, is left out, and so is their scattering of phonons. In our test, InAs, InSb and black phosphorus, whose calculated gaps are under 0.1 eV, came within 13% of their measured conductivities. Cu, TiC and θ-TaN came within 15% of the lattice's part in published calculations that have that scattering, but W was 4 times as high. Al was about 2 to 3.5 times as high as published even without it. TiN, HfN, TaC and NbC, which were checked for their high values, were 4 to 9 times as high as published lattice parts.", "The conductivity would be 9% higher without four-phonon scattering, and 3% lower in the relaxation-time approximation.", "Our own correction for the longest sound waves, which phono3py's mesh samples poorly, gives 12% of the conductivity.", "A separate calculation of its harmonic spectrum, by frozen waves, found no imaginary mode at its own wavevectors."]}, "run_times": {"this_property": ["Drawing of randomly displaced supercells: 2 s on 4 vCPUs (Intel Xeon).", "r²SCAN+rVV10 single point, 74 runs: from 28 s (72 atoms, 18 k-points) to 2.1 min (120 atoms, 24 k-points) on 16 vCPUs, summing to 69 min.", "phono3py and FourPhonon, phonon Boltzmann transport with three-phonon scattering and randomly sampled four-phonon processes, after a fit of force constants to given forces (24 atoms, 255 three-phonon q-points): 5.7 min on 16 vCPUs (AMD EPYC).", "Together these used 20 vCPU-hours."]}}